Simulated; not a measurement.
{"formula": "WMo3", "space_group": "P4/mmm", "property": "electric field gradients and quadrupole couplings", "method": {"name": "r²SCAN", "program": "dft", "known_error": "In our tests on 74 crystals, 83 quadrupole couplings of various elements lay typically 10% from the measured ones, and within 25% four times in five, though small ones can be far off."}, "notes": ["The gradients are for atoms at rest. Vzz is the tensor's principal value of largest size. A coupling is the size of eQVzz/h, for the isotope's tabulated quadrupole moment Q (Stone, IAEA, INDC(NDS)-0833, 2021). A site's number counts its element's sites in the structure's order.", "Spin–orbit coupling is left out, which can move the gradients at and beside W. In our tests it moved some heavy elements' by next to nothing, and Bi's in Bi₂Se₃ by over half.", "We haven't compared a gradient at W with measurement, so the known error doesn't cover it."], "caution": "Some of these results are doubtful; see the notes after them.", "structure": {"cell": {"a": 3.155, "c": 6.31}, "sites": [["W", "1a", 0, 0, 0], ["Mo", "1b", 0, 0, 0.5], ["Mo", "2h", 0.5, 0.5, 0.2506]], "relaxed_in": "r²SCAN", "starting_structure": "a calculated one from the Alexandria database"}, "values": {"sites": {"W": {"Vzz_1e21_V_per_m2": -1.63, "asymmetry": 0.0}, "Mo1": {"Vzz_1e21_V_per_m2": 0.65, "asymmetry": 0.0, "Vzz_axis": "along c", "isotope": "95Mo", "quadrupole_coupling_size_MHz": 0.348, "highest_NQR_line_MHz": 0.104}, "Mo2": {"Vzz_1e21_V_per_m2": 0.03}}}, "ground_state": {"method": "r²SCAN", "program": "dft", "energy_above_hull_meV_per_atom": 3, "magnetic_order": "none"}, "notes_on_the_results": {"notes": ["By Löwdin's projections, Mo1's d orbitals hold 5.22 electrons, and dxy + dx²−y² − (dxz + dyz)/2 − dz² is +0.02, with z along the axis of Vzz; Mo2's d orbitals hold 5.27 electrons, and dxy + dx²−y² − (dxz + dyz)/2 − dz² is 0.00, with z along the axis of Vzz. These counts move charge from anions to cations, so they compare only between sites with like neighbours, and to about 0.03 electron. A positive imbalance makes Vzz more positive, but uneven p orbitals, which aren't counted, often outweigh it.", "At W, a coarser mesh of k-points may change the gradient by up to a quarter, or by 0.04 × 10²¹ V/m² where it is small.", "At Mo2 the asymmetry comes out as 0.00, with Vzz along c, and 95Mo's coupling and highest NQR line as 0.018 and 0.005 MHz. Only Vzz is given as a value, and it shows only that the gradient is near zero, since in a metal so small a one may be mostly the k-mesh's noise."]}, "run_times": {"this_property": ["r²SCAN single point with electric field gradients (4 atoms, 15,552 k-points): 12 s on 16 vCPUs (AMD EPYC).", "r²SCAN single point with electric field gradients (4 atoms, 5,832 k-points): 16 s on 4 vCPUs (AMD EPYC).", "r²SCAN single point (4 atoms, 3,388 k-points): 23 s on 4 vCPUs (Intel Xeon).", "Together these used 5.8 vCPU-minutes."]}}